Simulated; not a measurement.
{"formula": "V5Se4", "space_group": "C2/m", "property": "surface energy and work function", "of": {"face": "(0 0 1)", "termination": "Se, with V at 0.20 Å beneath it as cut"}, "method": {"name": "r²SCAN on a slab", "program": "dft", "known_error": "In our r²SCAN tests on four faces of Fe and Ni, work functions were 0.25 to 1.0 eV too low, and Fe's mean surface energy matched measurement; other magnets' are untested."}, "notes": ["The slab was started in the crystal's magnetic order, and no other was tried at the face.", "The surface stress is rough: in our test on one face of a metal, it went from 0.8 to 1.9 N/m with the mesh and the thickness.", "The moments are sizes, for each element's outermost atoms, however deep those lie. Each is within a sphere whose radius is about 0.4 of its atom's shortest bond, so a change in that bond at the face changes the value by that alone.", "The cut breaks 8.2 V–Se (2.58 Å) and 8.2 V–V (3.31 Å) bonds per nm², for the two new faces together.", "The slab is bare and stoichiometric. A learned potential (PET-OMat) chose its cut and starting positions, from which r²SCAN relaxed it. A reconstruction may have been missed, and no other thickness was tried.", "The remaining notes are on the crystal's structure and ground state.", "r²SCAN can give a metal moments that are too large, or that the real one lacks, and can choose the wrong order.", "r²SCAN's large moments on V made several metals' volumes over 5% too large in our tests."], "caution": "Some of these results are doubtful; see the notes after them.", "values": {"surface_energy_J_per_m2": 0.46, "work_function_eV": null, "tensile_surface_stress_averaged_over_directions_N_per_m": 0.0, "outer_atoms_move_out_from_slab_middle_A": {"Se": 0.03}, "moment_within_spheres_of_topmost_atoms_μB": {"V": 2.32}, "their_moment_within_spheres_in_the_crystal_μB": {"V": 2.17}}, "structure": {"cell": {"a": 12.833, "b": 3.817, "c": 9.039, "beta": 131.65}, "sites": [["V", "2a", 0, 0, 0], ["V", "4i", 0.3078, 0, 0.6913], ["V", "4i", 0.4053, 0, 0.0726], ["Se", "4i", 0.0652, 0, 0.3389], ["Se", "4i", 0.2629, 0, 0.1904]], "relaxed_in": "r²SCAN", "starting_structure": "a calculated one from the Materials Project", "slab": {"atoms": 36, "thickness_A": 13.5, "surface_cell": {"a": 3.82, "b": 12.83, "gamma": 90.0}}}, "ground_state": {"method": "r²SCAN", "program": "dft", "energy_above_hull_meV_per_atom": 63, "magnetic_order": "antiferromagnetic"}, "notes_on_the_results": {"notes": ["The crystal has next to no gap, but the slab has one of 0.58 eV, and its Fermi level is taken at the middle of that. So its levels are unreliable, and aren't given as values.", "The remaining notes are on the crystal's structure and ground state.", "The crystal's relaxation began in space group I4/m with 9 atoms in the primitive cell, and didn't keep that symmetry.", "The ground state's bands, in r²SCAN, touch or overlap only slightly, and that functional can close a real gap."]}, "run_times": {"this_property": ["The learned potential PET-OMat, first guess at the structure, which DFT may not use (18 atoms): 11 s on 4 vCPUs (Intel Xeon).", "The learned potential PET-OMat, screening and relaxations of candidate slabs, 3 runs (at most 96 atoms): from 51 s (1 face) to 2.9 min (16 faces) on 16 vCPUs, summing to 4.9 min.", "r²SCAN relaxation in a fixed cell, 3 runs (36 atoms, spin-polarised, cell with vacuum): from 4.4 min (30 k-points, 6 steps) to 31 min (40 k-points, 4 steps) on 16 vCPUs, summing to 47 min.", "r²SCAN single point, 6 runs (spin-polarised): from 1.8 min (18 atoms, 660 k-points) to 32 min (36 atoms, 90 k-points, cell with vacuum) on 16 vCPUs, summing to 53 min.", "r²SCAN single point with band energies, 3 runs (36 atoms, bands at 21 k-points, spin-polarised, cell with vacuum): from 5.1 min (60 k-points) to 37 min (90 k-points) on 16 vCPUs, summing to 65 min.", "Together these used 45 vCPU-hours.", "These runs were for 3 cuts of its faces together."]}}